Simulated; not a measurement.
{"formula": "Zr2VAl3", "space_group": "R-3m", "property": "magnetic ground state among collinear orders", "method": {"name": "r²SCAN", "program": "dft", "known_error": "On metals of V to Ni other than oxides and halides in our tests, it told rightly whether a magnet has a net moment or is an antiferromagnet in 82 of 96, made strong magnets' net moments 14% too large on average, and gave moments to 13 of 22 that have no magnetic order. Its competing phases and elements may have used any of our builds. Put on one zero, their energies agreed within 0.13 meV per atom in nine of ten, but about one magnetic run in fifty ended in another state."}, "notes": ["The moments are spins alone, and a site's is that within a sphere whose radius is about 0.4 of its atom's shortest bond.", "Plain r²SCAN's moments in the antiferromagnetic metals that we tested were about right where the measured ones are large, but 1 to 2 μB too high where those are about 2 μB or less. Plain r²SCAN also gives moments, small or large, to many metals that have no magnetic order."], "caution": "Some of these results are doubtful; see the notes after them.", "values": {"magnetic_order": "antiferromagnetic", "kind_of_order_is_decided_in_this_method": true, "net_moment_μB_per_formula_unit": 0.0, "site_moments_μB": {"Zr": [0.4, -0.4], "V": [2.08, -2.08]}, "list_of_orders": [{"order": "the ground state's order (spins opposed in none of the V–V pairs at 5.31 Å and all at 5.33 Å)", "energy_meV_per_magnetic_atom": -344}, {"order": "spins opposed in 2/3 of the V–V pairs at 5.31 Å and 2/3 at 5.33 Å (1.6 μB on V)", "energy_meV_per_magnetic_atom": -49}, {"order": "spins opposed in 2/3 of the V–V pairs at 5.31 Å and 1/3 at 5.33 Å (1.4 μB on V)", "energy_meV_per_magnetic_atom": -33}, {"order": "parallel spins (1.3 μB on V)", "energy_meV_per_magnetic_atom": 0}]}, "structure": {"cell": {"a": 5.332, "c": 13.079}, "sites": [["Zr", "6c", 0, 0, 0.3724], ["V", "3a", 0, 0, 0], ["Al", "9d", 0.5, 0, 0.5]], "relaxed_in": "r²SCAN", "starting_structure": "a calculated one from the Alexandria database"}, "ground_state": {"method": "r²SCAN", "program": "dft", "energy_above_hull_meV_per_atom": 0}, "notes_on_the_results": {"notes": ["By their coarse meshes of k-points, the list's energies can be several meV off.", "Spins are opposed in half of the V–V pairs at 5.33 Å and in all at 7.54 Å. The spins form alternating (001) layers, 4.4 Å apart.", "This is the lowest state found from six collinear starts. The list's distances and energies, per V, are from rougher runs with fewer k-points, on the structure relaxed from parallel spins. With the two compared states relaxed and with the full k-points, this state lies 347 meV per V below parallel spins. The list leaves out the state without moments, which lies at +69."]}}